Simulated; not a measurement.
{"formula": "Sr2Bi2O2S3", "space_group": "C2/m", "property": "point defect", "of": {"defect": "S on O's site"}, "method": {"name": "DD-RSH-CAM supercell at one k-point, with the atoms held where r²SCAN left them after a search in PBEsol, and corrected for its size", "program": "VASP 6.6.1, with our DFT code for the band gap and the permittivities, and pydefect 0.10.1 for the correction"}, "notes": ["Charges from +2 to −2 were calculated, in a supercell of 54 atoms whose images lie 10.0 Å apart. There, at one mean-value k-point, away from Γ, VASP relaxed 17 defect structures with PBEsol, and then, with r²SCAN, the best at each charge that the defect held. A relaxation stops, often at its first step in the second functional, once it is predicted to gain under 4 meV more in the first or 8 meV in the second, and that gain is counted. One that runs out of steps may have up to 50 meV left. The size correction (after Kumagai and Oba) uses a static permittivity of 12 to 109 by axis.", "An electron that might trap itself beside it wasn't sought. Only the nearest neighbours are listed, so longer bonds may be left out.", "In our tests on nine oxides of Zn, Cd or main-group metals, DD-RSH-CAM's gap was always wider than the measured one, by 0.7 eV on average. So this gap may be too wide, and levels may lie nearer one edge or both than is given.", "The remaining notes are on the crystal's structure and ground state.", "Without spin–orbit coupling, the gap in r²SCAN of a compound of Pb, Bi or Po can be far wider than the real one, as it is in PbTe and Bi₂Te₃.", "With spin–orbit coupling a gap in r²SCAN is usually too narrow, so it needn't be nearer the real one than the gap without."], "caution": "Some of these results are doubtful; see the notes after them.", "values": {"host_band_gap_eV": 2.27, "stable_charges": null, "transition_levels": [{"charges": "+2/0", "above_valence_band_eV": null, "below_conduction_band_eV": null}, {"charges": "0/-2", "above_valence_band_eV": null, "below_conduction_band_eV": null}]}, "structure": {"cell": {"a": 13.143, "b": 3.981, "c": 9.514, "beta": 124.19}, "sites": [["Sr", "4i", 0.0981, 0, 0.3913], ["Bi", "4i", 0.3079, 0, 0.8642], ["O", "4i", 0.313, 0, 0.6509], ["S", "2a", 0, 0, 0], ["S", "4i", 0.3705, 0, 0.2865]], "relaxed_in": "r²SCAN", "starting_structure": "a calculated one, made by putting other elements into a structure from the Materials Project or the Crystallography Open Database and relaxing it with the learned potential PET-OMat"}, "ground_state": {"method": "r²SCAN", "program": "our DFT code", "energy_above_hull_meV_per_atom": 0, "magnetic_order": "none"}, "notes_on_the_results": {"notes": ["VASP then ran DD-RSH-CAM on three of the defect's structures and on the perfect cell, with the atoms held. Those are the states that were stable in r²SCAN or might become so, and the hybrid hasn't tested any other charge. The valence-band top is the perfect cell's highest level, moved by r²SCAN's step from its k-point to the true top, and the gap of 2.3 eV is DD-RSH-CAM's by our DFT code. These values leave out spin–orbit coupling, which narrows the ground state's gap by 0.47 eV. DD-RSH-CAM's share of exact exchange falls from 100% at short range to 14% at long range, which is the inverse of the crystal's electronic permittivity, and is half way between at 0.4 Å.", "As the Fermi level rises through the gap, the defect's charge seems to go from +2 to 0, then −2. (+2/0) isn't settled, and came out 0.72 eV above the valence-band top and 1.55 eV below the conduction-band bottom. It takes more than one electron at once, and there the charge +1 lies at most 0.72 eV higher (which is what a free hole adds to the charge of 0), so the size of any negative U isn't known. (0/−2) isn't settled: at a charge of −1, its hole might trap itself in so polar a crystal, and no distortion that would trap it was calculated. Whatever that state's energy, the charges 0 and −2 cross 2.02 eV above the valence-band top and 0.25 eV below the conduction-band bottom. The charge of 0 may not be stable at all, since the state at a charge of −1 may lie lower.", "Counting from the valence-band top, the study from r²SCAN's energies, in HSE06's gap of 2.1 eV, has (+2/0) at 0.35 eV; (0/−2) unsettled at 1.83 eV. That puts (+2/0) 1.73 eV below HSE06's conduction-band bottom.", "At a charge of 0, it has 1 Bi at 2.44 Å and 3 Sr at 2.77 Å, where O had 1 Bi at 2.07 Å and 3 Sr at 2.45 to 2.50 Å. At a charge of −2, it has 1 Bi at 2.54 Å and 3 Sr at 2.81 to 2.84 Å, where O had 1 Bi at 2.07 Å and 3 Sr at 2.45 to 2.50 Å, and lies 0.4 Å off the site, and one Bi atom has moved 0.8 Å away from the defect's site. At a charge of +2, it has 1 Bi at 2.42 Å and 3 Sr at 2.79 to 2.82 Å, where O had 1 Bi at 2.07 Å and 3 Sr at 2.45 to 2.50 Å, and 2 S atoms have moved 0.7 Å off their sites, and two S have formed a bond of 2.15 Å."], "on_the_method": {"known_error": "This sort of defect wasn't checked systematically, but donors' levels deeper than 0.1 eV were 0.4 eV from measured ones on average, and anion vacancies' 0.2 eV."}}, "run_times": {"this_property": ["Our DFT code, r²SCAN DFPT permittivity and Born charges with their ground state (9 atoms, 81 k-points, further k-points of its own for the field's response): 38 s on 16 vCPUs (AMD EPYC).", "Our DFT code, RPA@r²SCAN dielectric matrix at one q-point with its ground state (9 atoms, 3 k-points, 859 empty bands, 150 eV screening cutoff): 15 s on 16 vCPUs (AMD EPYC).", "Our DFT code, DD-RSH-CAM single point (9 atoms, 54 k-points): 35 s on 16 vCPUs (Intel Xeon).", "Our DFT code, DD-RSH-CAM's screened stand-in single point with band energies (9 atoms, 54 k-points, bands at 4 k-points): 72 s on 16 vCPUs (Intel Xeon).", "Our DFT code, r²SCAN single point (9 atoms, 48 k-points): 7 s on 4 vCPUs (AMD EPYC).", "Our DFT code, HSE06 single point with band energies (9 atoms, 54 k-points, bands at 4 k-points): 1.7 min on 16 vCPUs (Intel Xeon).", "Our DFT code, r²SCAN single point with band energies (9 atoms, 108 k-points, bands at 4 k-points): 9 s on 4 vCPUs (Intel Xeon 6975P-C).", "Our DFT code, r²SCAN DFPT Γ-point phonons, permittivity and Born charges with their ground state (9 atoms, 81 k-points, further k-points of its own for the field's response): 54 s on 16 vCPUs (AMD EPYC).", "Our DFT code, r²SCAN DFPT Γ-point phonons with their ground state (9 atoms, 300 k-points): 41 s on 16 vCPUs (AMD EPYC).", "pydefect, finite-size charge corrections, 20 runs: 1 to 8 s each on 4 vCPUs (AMD EPYC), summing to 48 s.", "Its runs, timed or not, include those on the perfect crystal, and the semilocal search for the defect's structures."]}}